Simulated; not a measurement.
{"material": "A free film of antipolar orthorhombic (Pbca) HfO2 with (100) faces, 6 layers of cations thick, at its crystal's own lattice, with 1 × (HF taken up) on each face of the cell", "series": ["A free film of antipolar orthorhombic (Pbca) HfO2 with (100) faces, 6 layers of cations thick, at its crystal's own lattice, with both faces ended alike. What changes is the ending.", "A free film of HfO2 with faces that come from the fluorite cube's {100}, 6 layers of cations thick, at its crystal's own lattice, with 1 × (HF taken up) on each face of the cell. What changes is the phase and its face.", "A free film of a compound in the phase antipolar orthorhombic (Pbca) with (100) faces, 6 layers of cations thick, at its crystal's own lattice, with 1 × (HF taken up) on each face of the cell. What changes is the compound.", "A free film of antipolar orthorhombic (Pbca) HfO2 with (100) faces, 6 layers of cations thick, at its crystal's own lattice, with n × (HF taken up) on each face of the cell. What changes is the number n."], "method": "Plane-wave PAW DFT in VASP 6.6.1, with static nuclei and a 600 eV cutoff, on a neutral periodic film of Hf12O24F2H2 with 14 Å of vacuum and a dipole correction. It was cut from the crystal's r²SCAN+rVV10 structure (indexed on a cell of 9.976, 5.215 and 5.042 Å at 90.0°, 90.0° and 90.0°), with a face of 5.042 × 5.215 Å at 90.0°. Energies are on a 2×2 k-mesh that is shifted off Γ. Levels are on a 2×2 one with Γ, which can miss a band's edge, and so are HSE06's energies, as differences from r²SCAN+rVV10's. One-shot HSE06 is HSE06's energy and levels on r²SCAN+rVV10's orbitals, without self-consistency. There is no vibrational energy, substrate or electrode. The learned potential PET-MAD, with an electrostatic term of ours, relaxed 894 arrangements of a face on 3 cuts of the crystal, with the inside held, and then 78 whole films. It also relaxed 1 start made from the forms that like films take at another thickness or strain, in a smaller cell or in a like compound. With steps from PET-MAD, r²SCAN+rVV10 relaxed 3 structures, and this is the lowest that keeps the phase. The others ended +0.09 and +0.16 eV from it. No larger cell was searched, and no other phase unless this film or a like one fell into it. Every atom was free, with no symmetry. The other functionals' values are single points on that structure and on its crystal's. By our own marks, a film keeps its phase if at most a twentieth of its middle layers' bonds break, as few are new, and as vectors they lie within 0.35 Å of the crystal's on average. A bond that moves by over 1.2 Å counts as broken.", "known_errors": ["We have no measured energy for this sort of ending.", "The crystals' ionisation energies in HSE06, one-shot or self-consistent, against 9 from photoemission on oxides and GaN: 7% off on average (our mark is 10%), and 3 are too large in size; the changes between them are 71% off (mark 50%), and 24 of 27 go the right way. This missed our marks.", "A search with twice the effort, from another seed, found a lower form, by over 0.02 J/m², in 3 of 34 films with an ending or moved ions that keep their phase. The largest gain was 0.09 J/m², or 8% of their mean surface energy.", "The records give the forms so found, but a film with no such start may have missed as much.", "With hydrogen on the faces, the levels depend on which of several nearly tied arrangements is lowest. In 33 of our first 94 watered films with several forms, those within 0.1 eV of each other differed by over 0.5 eV in the vacuum's step, and by up to 1.9 eV, or 30% of an ionisation energy.", "In PBEsol, Quantum ESPRESSO's energies for each area differ from VASP's by 1.1% on average, in 82 of our bare films.", "On average over the 348 of our bare HfO2 films that had both, one-shot HSE06 differs from self-consistent HSE06 by 0.3% in the energy for each area, +0.05 eV (+0.6%) in the ionisation energy and +0.13 eV (+2.5%) in the gap.", "Another code, our DFT code, with its own PAW files, puts the polar, antipolar and tetragonal crystals' r²SCAN+rVV10 energies over the monoclinic's within 2.1 meV per cation of VASP's, and within 3.5%."], "doubts": ["Some of these results are doubtful; see the notes after them."], "thickness_at_the_crystal's_density_nm": 1.5, "r²SCAN+rVV10_phase": "Of the 40 bonds that its middle has as cut, it has broken 0, and it has made 0 new. As vectors they lie 0.02 Å from the crystal's. The coordination there is 6.9. So it keeps its phase.", "energies": {"about": "The film's energy over that of its crystal and the gases, for the area of its two faces, so it's their mean. The cell takes up 2 HF, as free molecules at 0 K.", "surface_energy_J_per_m2": {"r²SCAN+rVV10": 0.792, "r²SCAN": 0.599, "PBEsol": 0.544, "LDA": 0.556, "one-shot HSE06": 0.552, "HSE06": 0.545, "spread_as_percent_of_the_main_value": 31}, "the_compound's_usual_phase": "monoclinic (P2₁/c)", "the_film's_energy_over_that_phase's_crystal_and_the_gases_meV_per_cation": {"r²SCAN+rVV10": 240.7, "r²SCAN": 208.0, "PBEsol": 191.0, "LDA": 181.1, "one-shot HSE06": 208.0, "HSE06": 206.8}, "its_own_crystal's_part_of_that_meV_per_cation": {"r²SCAN+rVV10": 24.0, "r²SCAN": 44.1, "PBEsol": 42.3, "LDA": 28.9, "one-shot HSE06": 56.9, "HSE06": 57.8}, "coverage": "3.80 × (HF taken up) per nm²", "energy_of_the_change_from_the_bare_film_eV": {"for": "each (HF taken up)", "r²SCAN+rVV10": -2.591, "r²SCAN": -2.483, "PBEsol": -2.305, "LDA": -2.645, "one-shot HSE06": -2.307, "HSE06": -2.308, "methods_agree_on_the_sign": "yes"}}, "r²SCAN+rVV10_stress": {"about": "The film's stress beyond its crystal's, as the mean of its two faces. It's positive where a face would shrink, and x is along the cell's first axis.", "surface_stress_N_per_m": {"xx": -2.88, "yy": 0.16, "xy": -0.01}}, "levels_eV": {"the_top's_vacuum_over_the_bottom's": {"r²SCAN+rVV10": 0.0, "r²SCAN": 0.0, "PBEsol": 0.0, "LDA": 0.0, "HSE06": 0.0}, "about_the_edges": "Against the vacuum beside each face. The film's own edges are its last filled and first empty levels, wherever in the film they lie. The crystal's edges are those of the bulk, placed by the mean potential at the middle layers' cations, so they leave out surface states and confinement.", "the_film's_own_edges": {"r²SCAN+rVV10": {"top": {"ionisation_energy": 8.15, "electron_affinity": 3.37}, "bottom": {"ionisation_energy": 8.15, "electron_affinity": 3.38}, "gap": 4.78}, "one-shot HSE06": {"top": {"ionisation_energy": 8.94, "electron_affinity": 2.88}, "bottom": {"ionisation_energy": 8.94, "electron_affinity": 2.88}, "gap": 6.06}, "HSE06": {"top": {"ionisation_energy": 8.97, "electron_affinity": 3.02}, "bottom": {"ionisation_energy": 8.97, "electron_affinity": 3.03}, "gap": 5.94}}, "the_crystal's_edges": {"r²SCAN+rVV10": {"top": {"ionisation_energy": 8.4, "electron_affinity": 3.48}, "bottom": {"ionisation_energy": 8.41, "electron_affinity": 3.48}, "gap": 4.92}, "one-shot HSE06": {"top": {"ionisation_energy": 9.16, "electron_affinity": 2.98}, "bottom": {"ionisation_energy": 9.17, "electron_affinity": 2.99}, "gap": 6.18}, "HSE06": {"top": {"ionisation_energy": 9.22, "electron_affinity": 3.13}, "bottom": {"ionisation_energy": 9.22, "electron_affinity": 3.14}, "gap": 6.09}}, "change_in_the_crystal's_ionisation_energy_from_the_bare_film_as_the_faces'_mean": {"r²SCAN+rVV10": 0.43, "one-shot HSE06": 0.43, "HSE06": 0.49, "methods_agree_on_the_sign": "yes"}}, "r²SCAN+rVV10_structure": {"about": "Coordinations are Hoppe's effective ones, with their weighted bond lengths. An anion's charge is Bader's, with its hydrogens'. A face's anions are those down to 1.2 Å under its outer layer of cations.", "space_group_within_0.05_A": "P-1", "its_cut_leaves_two_like_faces": true, "the_crystal": {"coordination": 6.9, "bond_A": 2.132, "bader_charge_e": 2.66, "anions": ["8 O on 3 cations at 2.10 Å, -1.32 e", "8 O on 4 cations at 2.17 Å, -1.34 e"]}, "layers_of_cations_from_the_top": {"coordination": [5.9, 6.8, 6.9, 6.9, 6.8, 5.9], "bond_A": [2.082, 2.131, 2.134, 2.134, 2.131, 2.082], "bader_charge_e": [2.64, 2.65, 2.66, 2.66, 2.65, 2.64]}, "spacings_between_them_A": [2.295, 2.69, 2.298, 2.69, 2.296], "their_changes_from_the_crystal's_percent": [-0.2, 0.1, -0.1, 0.1, -0.2], "each_face's_anions_and_any_foreign_ones_inside": {"top": ["1 F on 1 cation at 1.95 Å, -0.73 e", "1 O on 2 cations at 1.96 Å, -1.21 e", "2 O on 4 cations at 2.19 Å, -1.35 e", "1 OH on 2 cations at 2.09 Å, -0.64 e"], "bottom": ["1 F on 1 cation at 1.95 Å, -0.73 e", "1 O on 2 cations at 1.96 Å, -1.21 e", "2 O on 4 cations at 2.19 Å, -1.35 e", "1 OH on 2 cations at 2.09 Å, -0.64 e"]}, "cell_A": [[5.042, 0.0, 0.0], [0.0, 5.215, 0.0], [0.0, 0.0, 29.6]], "fractional_positions": {"F": "0.6897 0.8318 0.7638; 0.3102 0.1706 0.2362", "H": "0.6631 0.4944 0.7625; 0.3386 0.5073 0.2376", "O": "0.5864 0.3702 0.7419; 0.0874 0.1933 0.7404; 0.9995 0.7427 0.6792; 0.5020 0.7704 0.6759; 0.5001 0.2462 0.6616; 0.9989 0.2610 0.6570; 0.3692 0.6243 0.5981; 0.8750 0.8751 0.5979; 0.3729 0.1261 0.5709; 0.8672 0.3796 0.5698; 0.5034 0.7397 0.5080; 0.0031 0.7632 0.5079; 0.9990 0.2384 0.4921; 0.4988 0.2619 0.4920; 0.1349 0.6220 0.4302; 0.6293 0.8754 0.4291; 0.1271 0.1265 0.4021; 0.6328 0.3773 0.4019; 0.0032 0.7407 0.3430; 0.5019 0.7555 0.3385; 0.5000 0.2312 0.3241; 0.0025 0.2590 0.3208; 0.9146 0.8082 0.2596; 0.4158 0.6317 0.2581", "Hf": "0.7655 0.0504 0.7117; 0.2526 0.4553 0.7028; 0.2477 0.9653 0.6299; 0.7444 0.5441 0.6296; 0.7460 0.0380 0.5390; 0.2449 0.4653 0.5387; 0.7572 0.5363 0.4613; 0.2561 0.9636 0.4611; 0.2576 0.4576 0.3705; 0.7543 0.0363 0.3702; 0.7494 0.5464 0.2973; 0.2364 0.9513 0.2883"}}, "notes_on_the_results": {"doubts": ["The bare film that its change counts from is only metastable, 0.37 J/m² over one that has left the phase, in r²SCAN+rVV10."]}, "run_times": ["a crystal's r²SCAN+rVV10 relaxation in VASP, with steps from PET-MAD, 2 runs (12 to 24 atoms): 473 to 482 s each on 16 vCPUs (AMD EPYC).", "a search of the faces with the learned potential PET-MAD, 8 runs (36 to 40 atoms): 130 to 406 s each on 16 vCPUs (AMD EPYC, Intel Xeon).", "a film's r²SCAN+rVV10 relaxation in VASP, with steps from PET-MAD, 10 runs (36 to 40 atoms): 342 to 1,768 s each on 16 vCPUs (AMD EPYC).", "relaxations with the learned potential PET-MAD, 11 runs (36 to 40 atoms): 20 to 121 s each on 8 vCPUs (AMD EPYC, Intel Xeon).", "a film's single points in VASP, in r²SCAN+rVV10, r²SCAN, PBEsol and the LDA, with Bader's charges by critic2, 2 runs (36 to 40 atoms): 494 to 929 s each on 16 vCPUs (AMD EPYC).", "a film's one-shot HSE06 single point in VASP, after one in r²SCAN+rVV10, 2 runs (36 to 40 atoms): 306 to 359 s each on 16 vCPUs (AMD EPYC).", "a film's HSE06 single point in VASP, after one in r²SCAN+rVV10, 2 runs (36 to 40 atoms): 1,150 to 2,820 s each on 32 vCPUs (AMD EPYC, Intel Xeon).", "a crystal's single points in VASP, in r²SCAN+rVV10, r²SCAN, PBEsol and the LDA, with Bader's charges by critic2 (24 atoms): 301 s on 8 vCPUs (AMD EPYC).", "a crystal's one-shot HSE06 single point in VASP, after one in r²SCAN+rVV10, 2 runs (24 atoms): 127 to 238 s each on 16 vCPUs (AMD EPYC, Intel Xeon).", "a crystal's HSE06 single point in VASP, after one in r²SCAN+rVV10, 3 runs (12 to 24 atoms): 583 to 3,796 s each on 32 vCPUs (AMD EPYC).", "a crystal's single points in VASP, in r²SCAN+rVV10, r²SCAN, PBEsol and the LDA, with Bader's charges by critic2, 2 runs (12 to 24 atoms): 176 to 325 s each on 16 vCPUs (AMD EPYC).", "a crystal's one-shot HSE06 single point in VASP, after one in r²SCAN+rVV10 (12 atoms): 135 s on 8 vCPUs (AMD EPYC).", "a molecule's r²SCAN+rVV10 relaxation in VASP, and its single points in the other functionals (2 atoms): 496 s on 16 vCPUs (AMD EPYC)."]}